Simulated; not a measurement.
{"formula": "CsIrHF6", "space_group": "P1", "property": "refractive index and optical absorption", "method": {"name": "r²SCAN by independent particles, moved to HSE06's gap, without excitons, local fields, phonons or spin–orbit coupling", "program": "dft", "known_error": "We have no test on magnets, and in our tests on 54 other crystals with direct gaps over 1.2 eV, it missed the refractive index measured below the gap by 3% on average."}, "notes": ["Spin–orbit coupling, which is left out, may change the gap and this spectrum.", "The onsets share the error of HSE06's gap. In our one test on a magnet of a 4d or 5d metal HSE06's gap was about 2 eV wider than the measured one, and in 44 magnetic insulators of 3d metals it missed by 0.7 eV on average.", "Coordinates of k are in the reciprocal axes of the conventional cell.", "The remaining notes are on the crystal's structure and ground state.", "The magnetic orders were compared without spin–orbit coupling, which is strong on Ir, and can change which is lowest.", "r²SCAN can choose the wrong magnetic order, or give one to a crystal that really has none."], "caution": "Some of these results are doubtful; see the notes after them.", "structure": {"cell": {"a": 4.885, "b": 6.348, "c": 5.75, "alpha": 74.63, "beta": 73.8, "gamma": 62}, "sites": [["Cs", "1a", 0, 0, 0], ["Ir", "1a", 0.5044, 0.4825, 0.4883], ["H", "1a", 0.8597, 0.6474, 0.6389], ["F", "1a", 0.0276, 0.7216, 0.5751], ["F", "1a", 0.3928, 0.4015, 0.2481], ["F", "1a", 0.4239, 0.244, 0.7435], ["F", "1a", 0.5881, 0.7318, 0.2508], ["F", "1a", 0.6428, 0.5812, 0.7244], ["F", "1a", 0.9339, 0.2493, 0.4162]], "relaxed_in": "r²SCAN", "starting_structure": "a calculated one from the Alexandria database"}, "values": {"refractive_index_at_long_wavelengths": 1.55, "electronic_permittivity": 2.41, "refractive_index_at_589_nm": 1.6, "refractive_index_at_589_nm_by_polarisation": {"at 49° from b": 1.53, "at 31° from c": 1.59, "at 20° from a": 1.67}, "birefringence_at_long_wavelengths": 0.082, "birefringence_at_589_nm": 0.137, "abbe_number": null, "onset_of_direct_absorption_at_1_per_μm_eV": 2.26, "onset_above_band_gap_eV": 0.01, "onset_of_direct_absorption_at_10_per_μm_eV": 5.16, "direct_absorption_at_589_nm_per_μm": 0, "efficiency_of_an_ideal_solar_cell_0.5_μm_thick_by_direct_absorption_percent": 5.9}, "ground_state": {"method": "r²SCAN", "program": "dft", "energy_above_hull_meV_per_atom": 39, "magnetic_order": "ferromagnetic", "kind_of_order_is_decided_in_this_method": false}, "notes_on_the_results": {"notes": ["Every transition is moved up by 1.60 eV, which makes the least direct gap 2.26 eV, as in HSE06. That is also its band gap, to within 0.02 eV.", "The transition across r²SCAN's least direct gap, at the zone-boundary point k = (0.5, 0, 0), is forbidden or nearly so: its Kane energy 2|p|²/m is under 0.01 eV. No transition at that point up to 3.0 eV higher has a mean Kane energy of 1 eV.", "Some polarisation reaches 1 per μm at 2.26 eV, but from 2.65 to 4.84 eV none does, and only at 5.16 eV do they all. The first polarisation lies at 10° from a and the last at 50° from c, 88° apart. In between, the strongest absorption falls back to 0.00 per μm, at 2.81 eV.", "Up to 9 eV, the mean ε₂, smoothed by 0.1 eV, has peaks of 1.9 at 5.9 eV and 0.48 at 6.5 eV.", "The mean index doesn't rise from 656 nm to 486, where it is 1.58 and 1.54, so it has no Abbe number.", "Sunlight (AM1.5G) offers 9.7 mA/cm² above the band gap of 2.25 eV, of which a film 500 nm thick on a mirror, with no reflection at its front, absorbs 3.3. With only the radiative loss of a perfect absorber with that gap, a film's efficiency would be 5.9%. That is as uncertain as the absorption near the edge.", "The shift exceeds the gap that it corrects, so the strength of the absorption near the edge is uncertain. Where that absorption is strong, the index is uncertain too, even at long wavelengths. In a magnet one shift for all transitions is crude, and those within an ion's own shell, which colour many such crystals, are missing. If p, d or f levels of Ir form a band edge, spin–orbit coupling mixes them, which can brighten a weak or forbidden transition, though not one that parity forbids, and can shrink the spread between polarisations.", "A weaker band lies below the main absorption, and the onset at 1 per μm may be either's.", "The remaining notes are on the crystal's structure and ground state.", "The magnetic order is undecided, since the lowest states are too close to rank with confidence.", "Without a U, the gap in r²SCAN of a compound with moments on an open d shell can be several times too narrow."]}, "run_times": {"this_property": ["HSE06 single point with band energies (9 atoms, 60 k-points, bands at 7 k-points, spin-polarised): 39 s on 16 vCPUs (Intel Xeon).", "r²SCAN single point with independent-particle optics (9 atoms, 288 k-points, 71 bands, k·p interpolation between the k-points, spin-polarised): 87 s on 16 vCPUs (Intel Xeon).", "r²SCAN single point with independent-particle optics (9 atoms, 288 k-points, 1 k-point for the optics, 18 empty bands, spin-polarised): 55 s on 16 vCPUs (Intel Xeon).", "Together these used 48 vCPU-minutes."]}}